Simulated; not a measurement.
{"formula": "C28H26N4O8", "space_group": "P-1", "property": "orbital make-up of the electronic states", "method": {"name": "r²SCAN+rVV10, with Löwdin's projections of the states", "program": "our DFT code", "known_error": "In our tests on 61 crystals, our DFT code and VASP agreed within 0.05 eV on a centre and 1 point on a share nine times in ten, but another choice of orbitals often changes a share by 10 to 60% of itself, and typically moves a centre by 0.1 eV, or by 0.3 for an early metal's d and 0.7 for a metal's p."}, "notes": ["Our DFT code projects the states on free atoms' orbitals, made orthogonal by Löwdin's method, and our own script averages over energy, so counts and shares are approximate.", "A shell's centre is the mean energy of the middle 80% of its filled states, over all its element's atoms, and its marks are the means around their 10% and 90% points. Its count includes its share of the bonds, so a formally empty shell has one too.", "What a shell has below the lowest energy that is counted, as in the 2s bands of N, O and F, is left out, so its count can be short.", "Energies are from the valence-band top, and states are counted down to −12 eV. A shell may have gaps between its marks, so its centre is a mean and needn't be a level. Weight in a distant band can pull a mark far out, and the centre too.", "The shares of the highest filled and the lowest empty state are means over any states that are degenerate with them. Those within 0.3 eV can differ, since a flatter band nearby can outweigh that state.", "The rest of the states lies in shells that aren't named, such as most elements' outer s, or in no orbital, as between the atoms.", "The remaining notes are on the crystal's structure and ground state.", "In a crystal of molecules, the gap in r²SCAN+rVV10 was typically 35 to 45% narrower than by G₀W₀ in our tests."], "caution": "The crystal's structure or ground state is in some doubt; see the notes after the results.", "structure": {"cell": {"a": 6.977, "b": 8.477, "c": 11.281, "alpha": 99.88, "beta": 104.9, "gamma": 109.41}, "sites": [["C", "2i", -0.0022, 0.2806, 0.1344], ["C", "2i", 0.0147, 0.7539, 0.9937], ["C", "2i", 0.0232, 0.2143, 0.4481], ["C", "2i", 0.0808, 0.9582, 0.5252], ["C", "2i", 0.1345, 0.3714, 0.5638], ["C", "2i", 0.1412, 0.367, 0.9735], ["C", "2i", 0.1583, 0.4314, 0.2224], ["C", "2i", 0.1863, 0.9121, 0.0902], ["C", "2i", 0.2281, 0.9302, 0.2208], ["C", "2i", 0.2607, 0.0871, 0.6455], ["C", "2i", 0.2963, 0.514, 0.068], ["C", "2i", 0.3135, 0.0495, 0.0545], ["C", "2i", 0.3899, 0.081, 0.3081], ["C", "2i", 0.4714, 0.1955, 0.1487], ["H", "2i", 0.1025, 0.7598, 0.6163], ["H", "2i", 0.1148, 0.8085, 0.833], ["H", "2i", 0.1367, 0.2094, 0.3982], ["H", "2i", 0.1533, 0.9363, 0.4522], ["H", "2i", 0.1448, 0.3475, 0.8768], ["H", "2i", 0.1374, 0.8285, 0.2553], ["H", "2i", 0.1724, 0.4636, 0.3223], ["H", "2i", 0.2888, 0.0473, 0.9553], ["H", "2i", 0.3398, 0.6138, 0.6186], ["H", "2i", 0.421, 0.6116, 0.048], ["H", "2i", 0.4271, 0.1004, 0.4104], ["H", "2i", 0.428, 0.6942, 0.8744], ["H", "2i", 0.5263, 0.2988, 0.7035], ["O", "2i", 0.1084, 0.3748, 0.6671], ["O", "2i", 0.2583, 0.5072, 0.5382], ["O", "2i", 0.2619, 0.0841, 0.7536], ["O", "2i", 0.4133, 0.2006, 0.6191], ["N", "2i", 0.3047, 0.5464, 0.1897], ["N", "2i", 0.4907, 0.788, 0.7268]], "relaxed_in": "r²SCAN+rVV10", "starting_structure": "a measured one from the Crystallography Open Database"}, "values": {"filled_shells": {"C 2p": {"electrons_per_atom": 2.7, "centre_eV": -4.75, "lower_mark_eV": -9.4, "upper_mark_eV": -1.0}, "H 1s": {"electrons_per_atom": 0.7, "centre_eV": -5.54, "lower_mark_eV": -9.7, "upper_mark_eV": -2.5}, "O 2p": {"electrons_per_atom": 4.7, "centre_eV": -3.17, "lower_mark_eV": -7.5, "upper_mark_eV": -0.3}, "N 2p": {"electrons_per_atom": 3.6, "centre_eV": -3.97, "lower_mark_eV": -9.7, "upper_mark_eV": -0.8}}, "shares_within_0.3_eV_of_the_valence_band_top_percent": {"O 2p": 77, "C 2p": 15, "N 2p": 3, "H 1s": 2, "the rest": 3}, "shares_within_0.3_eV_of_the_conduction_band_bottom_percent": {"C 2p": 70, "N 2p": 26, "the rest": 3}, "shares_of_the_highest_filled_state_percent": {"O 2p": 73, "C 2p": 18, "N 2p": 3, "H 1s": 2, "the rest": 4}, "shares_of_the_lowest_empty_state_percent": {"C 2p": 69, "N 2p": 27, "the rest": 3}}, "ground_state": {"method": "r²SCAN+rVV10", "program": "our DFT code", "energy_above_hull_meV_per_atom": 187, "magnetic_order": "none"}, "notes_on_the_results": {"notes": ["The remaining notes are on the crystal's structure and ground state.", "Its volume ends 8% smaller and its cell's a ends 6% shorter than in the measured structure from which it began. The calculation leaves out thermal and zero-point expansion."]}, "run_times": {"this_property": ["Our DFT code, r²SCAN+rVV10 single point with density of states (66 atoms, 48 k-points, 432-point k-mesh for the density of states): 5.5 min on 16 vCPUs (Intel Xeon)."]}}